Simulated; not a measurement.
{"formula": "BaAg2Ga2", "space_group": "I4/mmm", "property": "Bader charges", "method": {"name": "r²SCAN, with Bader's analysis of the density", "program": "our DFT code", "known_error": "In our tests on over 100 crystals, our DFT code's and VASP's mean charges of an element differed by 0.01 e in the median, and by about 0.3 e at most, in perchlorates, where our DFT code's match a calculation with all the electrons."}, "notes": ["A Bader charge is not an oxidation state: in a salt it's usually smaller, and in an alloy it also counts how the atoms share the space.", "Our own script averages the atoms' charges, and gives any maximum of the density on a bond between two like atoms of a non-metal or metalloid to those atoms.", "Electrons between the atoms, as in an electride, count as an atom's unless the density has a maximum there."], "structure": {"cell": {"a": 4.861, "c": 9.914}, "sites": [["Ba", "2a", 0, 0, 0], ["Ag", "4d", 0, 0.5, 0.25], ["Ga", "4e", 0, 0, 0.3713]], "relaxed_in": "r²SCAN", "starting_structure": "a calculated one from the Open Quantum Materials Database"}, "values": {"mean_charges_e": {"Ba": 1.28, "Ag": -0.46, "Ga": -0.17}, "mean_basin_volumes_Å3": {"Ba": 26.4, "Ag": 23.7, "Ga": 21.7}}, "ground_state": {"method": "r²SCAN", "program": "our DFT code", "energy_above_hull_meV_per_atom": 29, "magnetic_order": "none"}, "run_times": {"this_property": ["Our DFT code, r²SCAN single point with Bader charges (5 atoms, 800 k-points): 15 s on 4 vCPUs (AMD EPYC)."]}}